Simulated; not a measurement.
{"formula": "CsTl2IF2", "space_group": "P2_1/m", "property": "band gap", "method": {"name": "HSE06, without phonons or spin–orbit coupling, but for the values that name the coupling", "program": "dft", "known_error": "In our tests on ten halides of Tl or Pb, HSE06 without spin–orbit coupling missed the measured gap by 0.3 eV on average, either way."}, "notes": ["HSE06's band edges were sought on its k-mesh, at points where the ground state's bands lie at or near their edges, and where its own levels pointed to a narrower gap. So a place that symmetry doesn't fix is usually taken from those bands, and is only rough.", "The change that spin–orbit coupling makes to the gap is from HSE06 made self-consistent with it.", "In our tests on five halides of Tl or Pb, HSE06's gap with the coupling was 0.4 to 1.0 eV narrower than the measured one.", "Coordinates of k are in the reciprocal axes of the conventional cell."], "values": {"band_gap_eV": 3.84, "gap_type": "indirect", "valence_top_at": "zone-boundary point k = (0.5, 0, −0.5)", "conduction_bottom_at": "near k = (0.21, 0.31, −0.42)", "least_direct_gap_eV": 3.96, "least_direct_gap_at": "near k = (0.25, 0.3, −0.45)", "band_gap_with_spin_orbit_eV": 3.57, "least_direct_gap_with_spin_orbit_eV": 3.64}, "structure": {"cell": {"a": 7.294, "b": 6.602, "c": 7.65, "beta": 100.42}, "sites": [["Cs", "2e", 0.158, 0.25, 0.4616], ["Tl", "2e", 0.0948, 0.25, 0.9686], ["Tl", "2e", 0.6003, 0.25, 0.1743], ["I", "2e", 0.6633, 0.25, 0.7292], ["F", "4f", 0.1447, 0.5153, 0.7611]], "relaxed_in": "r²SCAN+rVV10", "starting_structure": "a calculated one from the Alexandria database"}, "ground_state": {"method": "r²SCAN+rVV10", "program": "dft", "energy_above_hull_meV_per_atom": 16, "band_gap_eV": 3.4, "band_gap_with_spin_orbit_eV": 3.11, "magnetic_order": "none"}, "run_times": {"this_property": ["HSE06 single point with band energies, 2 runs (12 atoms): 16 s (12 k-points, bands at 4 k-points) and 19 s (18 k-points, bands at 9 k-points) on 16 vCPUs.", "HSE06+SOC single point with band energies (12 atoms, 12 k-points, bands at 4 k-points): 93 s on 16 vCPUs (AMD EPYC).", "Together these used 34 vCPU-minutes."]}}